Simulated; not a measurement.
{"formula": "CaScNi2P2", "space_group": "P-3m1", "property": "optical response and colour of a metal", "method": {"name": "r²SCAN", "program": "dft", "known_error": "In our tests on 21 metals, its reflectance near 633 nm missed the measured one by 4 percentage points in the median, but by 19 to 28 in copper, TiN and AuAl₂, and in an earlier test by 38 in VN."}, "notes": ["The spectrum is that of independent particles, without local fields or spin–orbit coupling. The free electrons' damping isn't calculated, but taken as 0.1 eV. The transitions between bands are smeared by 0.1 eV, and their lifetimes, which would smooth peaks and dips, are left out.", "A reflectance is a flat surface's at normal incidence, and the colour is that of its mirror reflection in daylight. They and ε are means over polarisations. The film is free-standing and has that mean ε, and the sunlight is AM1.5G. The sphere is far smaller than the wavelength, and a value for a range is a mean over photon energy. The dip is the lowest clear local minimum from 390 to 750 nm, and its place is only rough.", "The lowest plasmon is taken as the first energy at which ε₁ rises through zero with an ε₂ under 2, or under 5 if that zero is sharp. The strongest peak of energy loss can lie far higher. Over 8 eV ε₁ often grazes zero, so the plasmon can be many eV wide, and another zero could have counted. Its energy hasn't been tested against measurement."], "structure": {"cell": {"a": 3.804, "c": 7.745}, "sites": [["Ca", "1a", 0, 0, 0], ["Sc", "1b", 0, 0, 0.5], ["Ni", "2d", "1/3", "2/3", 0.2747], ["P", "2d", "1/3", "2/3", 0.7311]], "relaxed_in": "r²SCAN", "starting_structure": "a calculated one from the Alexandria database"}, "values": {"unscreened_plasma_energy_of_free_electrons_eV": 3.79, "least_unscreened_plasma_energy_over_polarisations_eV": 0.6, "polarisation_of_plasmon_and_onset": "across c", "lowest_plasmon_eV": 16.64, "interband_onset_eV": null, "reflectance_percent": {"450 nm": 39, "550 nm": 44, "633 nm": 40, "650 nm": 42}, "permittivity_at_633_nm": {"ε1": 3.2, "ε2": 8.9}, "dip_in_reflectance": {"wavelength_nm": 610, "reflectance_percent": 39}, "interband_ε2": {"0.5 eV": 37, "0.75 eV": 37, "1 eV": 25, "1.25 eV": 13, "1.5 eV": 12, "2 eV": 9.2, "3 eV": 7.4, "5 eV": 8.0}, "colour_CIELAB": {"L*": 71, "a*": -6, "b*": 4, "C*": 7}, "sunlight_absorbed_by_an_opaque_piece_percent": 49, "daylight_through_a_10_nm_film_percent": 38, "width_of_hyperbolic_range_eV": 0.15, "absorption_of_a_small_sphere_in_water_um2_per_um3": {"400 to 700 nm": 23, "700 to 1350 nm": 7.7}, "mean_interband_ε2_from_800_to_2500_nm": 26}, "ground_state": {"method": "r²SCAN", "program": "dft", "energy_above_hull_meV_per_atom": 7, "magnetic_order": "none"}, "notes_on_the_results": {"notes": ["The free electrons' plasma energy is 3.79 eV (4.6 across c and 0.6 along c). The plasmon is given for light polarised across c, where the crystal conducts best. That polarisation's ε₁ first rises through zero at 1.99 eV, but with an ε₂ of 7.9 that is too damped to count as a plasmon. The lowest zero that is sharp, or has little loss, is the plasmon at 16.64 eV.", "Up to 8 eV, the mean ε₂ of the transitions between bands has local peaks of 48 at 0.6 eV, 12 at 2.2 eV, 8.3 at 4.9 eV and 7.2 at 6.2 eV. For light polarised across c, the ε₂ of the transitions between bands is already over 1 at 0.3 eV, the lowest energy that is looked at, so no onset is given. A clear window, in which it stays under 1 just above the plasmon, is looked for only where the plasmon lies under 5 eV.", "At 633 nm, by axis, ε is −0.65 + 7.6i across c and 11 + 11i along c.", "Between 0.5 and 5 eV, a small sphere of it in water absorbs with its most prominent peak at 3.24 eV, where its cross-section for each volume is 35 μm² per μm³ and ε is 0.67 + 6.2i for the polarisation that absorbs most. By 5 eV that cross-section has risen further, to 49. The sphere's plasmon needs ε₁ near −3.5 and a small ε₂.", "From 0.3 eV, the lowest energy that is looked at, to 0.45 eV the crystal is hyperbolic: ε₁ is negative for one polarisation and positive for another, and in both larger in size than ε₂. The loss matters least at 0.36 eV, where ε is −120 + 75i across c and 35 + 8.8i along c. Its upper end is set by the negative ε₁, and just beyond it ε is −53 + 56i across c."]}, "run_times": {"this_property": ["r²SCAN single point with independent-particle optics (6 atoms, 864 k-points, 84 bands, k·p interpolation between the k-points): 57 s on 4 vCPUs (AMD EPYC)."]}}